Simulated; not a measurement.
{"formula": "Sr2PdPtAl4", "space_group": "Amm2", "property": "Bader charges", "method": {"name": "r²SCAN, with Bader's analysis of the density", "program": "our DFT code", "known_error": "In our tests on over 100 crystals, our DFT code's and VASP's mean charges of an element differed by 0.01 e in the median, and by about 0.3 e at most, in perchlorates, where our DFT code's match a calculation with all the electrons."}, "notes": ["Sites are numbered by element in the order of the structure's list, and are given only where an element's atoms differ by 0.05 e or more.", "A Bader charge is not an oxidation state: in a salt it's usually smaller, and in an alloy it also counts how the atoms share the space.", "Our own script averages the atoms' charges, and gives any maximum of the density on a bond between two like atoms of a non-metal or metalloid to those atoms.", "Electrons between the atoms, as in an electride, count as an atom's unless the density has a maximum there.", "The values leave out spin–orbit coupling."], "structure": {"cell": {"a": 7.394, "b": 4.236, "c": 11.457}, "sites": [["Sr", "2a", 0, 0, 0], ["Sr", "2b", 0.5, 0, 0.0939], ["Pd", "2a", 0, 0, 0.2689], ["Pt", "2b", 0.5, 0, 0.8238], ["Al", "4c", 0.1897, 0, 0.7278], ["Al", "4c", 0.3127, 0, 0.3648]], "relaxed_in": "r²SCAN", "starting_structure": "a calculated one from the Open Quantum Materials Database"}, "values": {"mean_charges_e": {"Sr": 1.35, "Pd": -3.08, "Pt": -3.85, "Al": 1.06}, "charges_of_unlike_sites_e": {"Al1": 0.99, "Al2": 1.13}, "mean_basin_volumes_Å3": {"Sr": 20.5, "Pd": 34.5, "Pt": 39.4, "Al": 16.1}}, "ground_state": {"method": "r²SCAN", "program": "our DFT code", "energy_above_hull_meV_per_atom": 3, "magnetic_order": "none"}, "run_times": {"this_property": ["Our DFT code, r²SCAN single point with Bader charges (8 atoms, 540 k-points): 34 s on 4 vCPUs (AMD EPYC)."]}}